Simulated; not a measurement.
{"formula": "Ca4Mg[B4O6(OH)6](CO3)2", "space_group": "C2/m", "property": "orbital make-up of the electronic states", "method": {"name": "r²SCAN+rVV10, with Löwdin's projections of the states", "program": "our DFT code", "known_error": "In our tests on 61 crystals, our DFT code and VASP agreed within 0.05 eV on a centre and 1 point on a share nine times in ten, but another choice of orbitals often changes a share by 10 to 60% of itself, and typically moves a centre by 0.1 eV, or by 0.3 for an early metal's d and 0.7 for a metal's p."}, "notes": ["Our DFT code projects the states on free atoms' orbitals, made orthogonal by Löwdin's method, and our own script averages over energy, so counts and shares are approximate.", "A shell's centre is the mean energy of the middle 80% of its filled states, over all its element's atoms, and its marks are the means around their 10% and 90% points. Its count includes its share of the bonds, so a formally empty shell has one too.", "What a shell has below the lowest energy that is counted, as in the 2s bands of N, O and F, is left out, so its count can be short.", "Energies are from the valence-band top, and states are counted down to −12 eV. A shell may have gaps between its marks, so its centre is a mean and needn't be a level. Weight in a distant band can pull a mark far out, and the centre too.", "The shares of the highest filled and the lowest empty state are means over any states that are degenerate with them. Those within 0.3 eV can differ, since a flatter band nearby can outweigh that state.", "The rest of the states lies in shells that aren't named, such as most elements' outer s, or in no orbital, as between the atoms. At the lowest empty state it is so large that the named shells are a poor description. Most metals' empty p shells aren't projected on, so their neighbours' counts and shares take in part of that weight.", "The empty d shell of Ca is projected on for the shares, and not for the counts.", "The d shell of Ca is wide enough to take in part of the neighbours' states, so its weight in the filled states can be too high.", "The remaining notes are on the crystal's structure and ground state.", "The gap in r²SCAN+rVV10 is typically 20 to 30% too narrow, by our tests."], "structure": {"cell": {"a": 17.284, "b": 8.53, "c": 4.447, "beta": 101.36}, "sites": [["Ca", "8j", 0.1569, 0.2332, 0.1441], ["Mg", "2a", 0, 0, 0], ["H", "4i", 0.2181, 0, 0.6792], ["H", "8j", 0.0073, 0.3967, 0.2107], ["B", "4h", 0, 0.2288, 0.5], ["B", "4i", 0.099, 0, 0.614], ["C", "4i", 0.3102, 0, 0.2543], ["O", "4i", 0.1025, 0, 0.3029], ["O", "4i", 0.1804, 0, 0.8138], ["O", "4i", 0.3533, 0, 0.0501], ["O", "8j", 0.0455, 0.3271, 0.3255], ["O", "8j", 0.0569, 0.138, 0.7189], ["O", "8j", 0.2128, 0.3679, 0.6494]], "relaxed_in": "r²SCAN+rVV10", "starting_structure": "a calculated one from the Materials Project"}, "values": {"filled_shells": {"H 1s": {"electrons_per_atom": 0.4, "centre_eV": -6.42, "lower_mark_eV": -8.3, "upper_mark_eV": -3.6}, "B 2p": {"electrons_per_atom": 1.0, "centre_eV": -5.32, "lower_mark_eV": -7.7, "upper_mark_eV": -2.8}, "C 2p": {"electrons_per_atom": 1.3, "centre_eV": -5.69, "lower_mark_eV": -6.2, "upper_mark_eV": -5.0}, "O 2p": {"electrons_per_atom": 5.0, "centre_eV": -2.94, "lower_mark_eV": -6.8, "upper_mark_eV": -0.5}}, "shares_within_0.3_eV_of_the_valence_band_top_percent": {"O 2p": 96, "Ca 3d": 3, "the rest": 1}, "shares_within_0.3_eV_of_the_conduction_band_bottom_percent": {"H 1s": 38, "O 2p": 22, "C 2p": 8, "Ca 3d": 4, "B 2p": 1, "the rest": 28}, "shares_of_the_highest_filled_state_percent": {"O 2p": 98, "Ca 3d": 1, "the rest": 1}, "shares_of_the_lowest_empty_state_percent": {"H 1s": 36, "O 2p": 16, "Ca 3d": 2, "C 2p": 1, "B 2p": 1, "the rest": 44}}, "ground_state": {"method": "r²SCAN+rVV10", "program": "our DFT code", "energy_above_hull_meV_per_atom": 32, "magnetic_order": "none"}, "run_times": {"this_property": ["Our DFT code, r²SCAN+rVV10 single point with density of states, 2 runs (35 atoms, 96 k-points, 832-point k-mesh for the density of states): 67 to 72 s each on 16 vCPUs (AMD EPYC).", "Of these, the runs added for the analysis of the shells (methods run: r²SCAN+rVV10) used 18 vCPU-minutes.", "Of these, the runs added for the analysis of the band edges (methods run: r²SCAN+rVV10) used 19 vCPU-minutes.", "A calculation may also rest on runs that weren't added for it."]}}